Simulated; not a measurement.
{"formula": "Ca5ZnGa4", "space_group": "P4/mmm", "property": "plasma frequency and Fermi velocity", "method": {"name": "r²SCAN", "program": "The DFT code and BoltzTraP2 26.3.1", "known_error": "In our tests on 28 metals, its plasma frequencies missed the measured ones by 13% in the median and were mostly too high, most of all in the magnets Fe and FeSn, at 1.7 and 2.6 times the measured."}, "notes": ["BoltzTraP2 interpolated the bands from 1368 irreducible k-points. The sums over the Fermi surface are at 300 K, without spin–orbit coupling. The plasma frequency is Drude's, unscreened. All electrons are taken to have one mean free path λ, which isn't calculated. Correlations that make electrons heavier are left out."], "values": {"plasma_frequency_eV": 5.74, "rms_fermi_velocity_1e5_m_per_s": 8.09, "resistivity_times_mean_free_path_1e-16_ohm_m2": 12.6, "lowest_plasma_frequency_eV": 5.12, "highest_plasma_frequency_eV": 6.03, "resistivity_times_mean_free_path_along_best_axis_1e-16_ohm_m2": 11.6, "resistivity_times_mean_free_path_along_worst_axis_1e-16_ohm_m2": 14.9}, "structure": {"cell": {"a": 3.649, "c": 18.264}, "sites": [["Ca", "1a", 0, 0, 0], ["Ca", "2g", 0, 0, 0.1993], ["Ca", "2g", 0, 0, 0.3991], ["Zn", "1d", 0.5, 0.5, 0.5], ["Ga", "2h", 0.5, 0.5, 0.1], ["Ga", "2h", 0.5, 0.5, 0.299]], "relaxed_in": "r²SCAN", "starting_structure": "a calculated one from the Alexandria database"}, "ground_state": {"method": "r²SCAN", "program": "dft", "energy_above_hull_meV_per_atom": 60, "magnetic_order": "none"}, "notes_on_the_results": {"notes": ["The plasma frequency is 6.03 eV in the ab plane and 5.12 along c, with a root mean square of 5.74. On their own k-mesh, these sums have 0.47 states per eV and atom at the Fermi level.", "The resistivity times λ is 11.6 × 10⁻¹⁶ Ω m² in the ab plane and 14.9 along c, with a harmonic mean of 12.6."]}, "run_times": {"this_property": ["r²SCAN single point with band energies (10 atoms, 256 k-points, bands at 45 k-points): 18 s on 4 vCPUs (AMD EPYC).", "r²SCAN single point with band energies, 8 runs (10 atoms, 256 k-points): from 11 s (bands at 240 k-points) to 35 s (bands at 1,368 k-points) on 16 vCPUs (AMD EPYC), summing to 2.5 min.", "BoltzTraP2, band interpolation and Boltzmann transport, 5 runs (10 atoms, 10 bands): from 14 s (240 irreducible k-points) to 27 s (1,368 irreducible k-points) on 4 vCPUs (AMD EPYC), summing to 96 s.", "Together these used 47 vCPU-minutes."]}}